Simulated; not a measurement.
{"formula": "LiAsF6·H2O", "space_group": "Imma", "property": "band gap under pressure", "method": {"name": "r²SCAN, from cells of slightly less and more volume with the shape and atoms relaxed, at 0 K", "program": "dft", "known_error": "In our tests of r²SCAN on nine mostly stiff crystals without moments, the gap's dE/d ln V was on average 1.0 eV from the measured one and its dE/dP 7 meV per GPa, though a soft crystal's error per GPa can be many times that."}, "notes": ["The remaining notes are on the crystal's structure and ground state.", "The gap of a halide in r²SCAN is typically 25 to 35% too narrow, by our tests."], "caution": "Some of these results are doubtful; see the notes after them.", "structure": {"cell": {"a": 7.406, "b": 10.491, "c": 6.13}, "sites": [["Li", "4c", 0.25, 0.25, 0.25], ["H", "8h", 0, 0.1766, 0.5142], ["As", "4a", 0, 0, 0], ["O", "4e", 0, 0.25, 0.418], ["F", "8h", 0, 0.0293, 0.7221], ["F", "16j", 0.1663, 0.1157, 0.035]], "relaxed_in": "r²SCAN", "starting_structure": "a measured one from the Crystallography Open Database"}, "values": {"gap_slope_with_pressure_meV_per_GPa": -30.1, "gap_slope_with_log_volume_eV": 0.72, "least_direct_gap_slope_with_log_volume_eV": 0.72, "hydrostatic_bulk_modulus_GPa": 24.0}, "ground_state": {"method": "r²SCAN", "program": "dft", "energy_above_hull_meV_per_atom": 0, "band_gap_eV": 5.68, "magnetic_order": "none"}, "notes_on_the_results": {"notes": ["With 2% less and more volume (steps of 0.02 in ln V), and the shape and atoms relaxed, the pressure changes by +0.52 and −0.44 GPa, which is a bulk modulus of 24.0 GPa. Each 1% of volume changes a by 0.30%, b by 0.17% and c by 0.52%.", "The r²SCAN gap changes by −11 meV when squeezed and by +18 meV when stretched, so dE/d ln V is 0.72 eV and dE/dP is −30.1 meV per GPa. The two sides differ, so that slope is rough.", "The gap stays direct, so the least direct gap has nearly the same slope.", "A slope of under 1 eV in the volume is within the method's error, so even its sign is unsure."]}, "run_times": {"this_property": ["r²SCAN relaxation in a fixed cell, 8 runs (22 atoms, 160 k-points): from 8 s (2 steps) to 16 s (4 steps) on 16 vCPUs (AMD EPYC), summing to 93 s.", "r²SCAN single point with band energies, 3 runs (22 atoms, 45 k-points): from 7 s (bands at 46 k-points) to 7 s (bands at 37 k-points) on 16 vCPUs (AMD EPYC), summing to 21 s.", "Together these used 30 vCPU-minutes."]}}